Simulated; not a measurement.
{"fragment": "SiClOH", "formula": "SiHOCl", "face": "tetragonal MoSi₂(110)", "about": "Part of a network of reactions for the thermal atomic layer deposition of MoSi2 on itself. The slab was cut from the crystal at rev-vdW-DF2's lattice (a = 3.215, c = 7.867 Å), and is 6.8 Å thick, with its lowest 50% of atoms held and Mo and Si outermost. In rev-vdW-DF2 its surface energy is 8% above that of the lowest face that was tried, (112), at chemical potentials midway between those of the film's equilibria with its two neighbouring solids. In rev-vdW-DF2's tests of this slab with Cl, CO and an adatom, a finer k-mesh than the energies' moved an energy of adsorption by up to 0.005 eV (0.2%), a wider cell (where the site was the same) by 0.007 eV (0.3%), and more held layers by 0.04 eV (2.1%), where the percentages are of those energies' mean size. The film is taken to be this form of the crystal, though it may grow in another, or be amorphous.", "method": "Plane-wave PAW DFT. rev-vdW-DF2 made the structures and vibrations, from starts that learned potentials proposed, and r²SCAN+rVV10, optB88-vdW and RPBE are single points on those structures. optB88-vdW is close kin to rev-vdW-DF2, so their agreement shows little, and RPBE has no dispersion, so it binds large fragments too weakly. A star marks what is adsorbed. Each fragment is alone in its cell on a clean face, where a film that grows is crowded and rough. Energies are electronic, with no zero-point energy unless they say so. The slab is Mo28Si56, with its lowest 42 atoms held, in a cell of 1.25 nm² by 25 Å, with a dipole correction. Its k-mesh is 2×2 shifted for structures and 3×3 for energies, which are extrapolated from a Gaussian smearing of 0.2 eV. Each energy had a search for lower electronic states. rev-vdW-DF2's also tested for a magnet, and the other methods have spin only where it found one. Free molecules and solids were relaxed in rev-vdW-DF2 too, in cells and meshes of their own, and each method has one cutoff for them and the slab. Atoms count as bonded within 1.22 times the sum of their covalent radii plus 0.1 Å, and hollows of different stacking aren't told apart. Wavenumbers are with the slab held still, so by the reduced mass the stretch of a bond to one of its atoms is too low, by up to about half where that atom is much the lighter.", "search": "The learned potential PET-MAD relaxed 112 starts, which were made by docking it at random sites. It then tried 64 changes to the lowest. Another learned potential relaxed 144 more starts. DFT relaxed 5 of the proposed structures.", "known_errors": ["Against 9 binding energies of H, O and small molecules on Ru, Rh and Ir, derived from measurements, the mean absolute error was 0.33 eV (29% of the mean size) in rev-vdW-DF2, 0.49 (43%) in r²SCAN+rVV10, 0.33 (29%) in optB88-vdW and 0.29 (25%) in RPBE. In rev-vdW-DF2, all of them were too strong. RPBE's error is mostly that of NH₃ and two alkanes, which it binds too weakly or not at all. In rev-vdW-DF2, 7 differences between them of over 0.2 eV (0.61 on average) were 25% off, and 100% had the right sign. So rev-vdW-DF2 missed our pass mark (0.2 eV and 25%, with differences under 50% off and 85% right in sign). Trends between faces are barely tested. No measured case had a halogen, a precursor or a large ligand, or was on Mo or a compound.", "A random 75 early fragments were searched again, about three times as hard and from another seed. In rev-vdW-DF2 that found a state over 0.1 eV lower (3% of a mean formation energy) in 6 of them, by at most 0.8 eV. The larger ones among them had had about 50 to 65 starts on PET-MAD, where later ones have 112."], "first_starts_that_became_something_else_on_PET-MAD": {"SiOH* + Cl*": 1}, "formation_energy_eV": {"reaction": "H2O(g) + SiH4(g) + HCl(g) → SiClOH* + 3 H2(g)", "rev-vdW-DF2": -2.59, "r²SCAN+rVV10": -2.61, "optB88-vdW": -2.62, "RPBE": -1.81, "range": "0.81 eV, 34% of their mean size (0.03 eV without RPBE)", "signs": "agree"}, "in_rev-vdW-DF2": {"bonded": "Si to 1 Mo", "bonds_to_the_slab_Å": {"Si3–Mo(s)": [2.37]}, "own_bonds_Å": {"O1–H2": 0.97, "O1–Si3": 1.65, "Si3–Cl4": 2.11}, "bader_charge_e": -0.1, "bader_charges_e": {"O1": -1.38, "H2": 0.58, "Si3": 1.46, "Cl4": -0.76}, "work_function_eV": {"clean": 4.45, "with_it": 4.33}, "d_band_centre_of_the_bonded_atoms_when_clean_eV": -0.11, "largest_move_of_a_slab_atom_Å": 0.04, "wavenumbers_cm-1": "20 31 44 131 194 216 295 408 472 793 874 3691", "poses_and_their_eV_above_it_on_the_structures_mesh": [["Si to 1 Mo", 0.0], ["Si to 1 Mo", 0.02], ["Si to 1 Mo and 1 Si; Cl to 1 Mo", 0.17]], "structure_Å": "O1 0.00 0.00 3.22; H2 0.15 -0.34 4.12; Si3 1.31 0.10 2.22; Cl4 2.87 -0.59 3.47; Mo(s) 1.40 0.67 -0.08"}, "run_times": ["a search for a fragment's poses with the learned potential PET-MAD (88 atoms): 821 s on 16 vCPUs (Intel Xeon).", "relaxations with a learned potential, and not DFT (88 atoms): 29 s on one shared H100.", "rev-vdW-DF2 relaxation of a slab, 6 runs (84 to 88 atoms): 23 to 243 s each on 16 vCPUs (AMD EPYC, Intel Xeon).", "rev-vdW-DF2 single point on a slab, with a search for lower electronic states, 3 runs (84 to 88 atoms): 23 to 343 s each on 16 vCPUs (AMD EPYC, Intel Xeon).", "r²SCAN+rVV10 single point on a slab, with a search for lower electronic states, 2 runs (84 to 88 atoms): 89 to 152 s each on 16 vCPUs (AMD EPYC).", "optB88-vdW single point on a slab, with a search for lower electronic states, 2 runs (84 to 88 atoms): 34 to 443 s each on 16 vCPUs (AMD EPYC, Intel Xeon).", "RPBE single point on a slab, with a search for lower electronic states, 2 runs (84 to 88 atoms): 37 to 75 s each on 16 vCPUs (AMD EPYC, Intel Xeon).", "rev-vdW-DF2 force constants of an adsorbate by finite differences in the DFT code (88 atoms): 887 s on 16 vCPUs (Intel Xeon)."]}